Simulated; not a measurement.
{"formula": "C27H33N3O5", "space_group": "P1", "property": "Bader charges", "method": {"name": "r²SCAN+rVV10, with Bader's analysis of the density", "program": "our DFT code", "known_error": "In our tests on over 100 crystals, our DFT code's and VASP's mean charges of an element differed by 0.01 e in the median, and by about 0.3 e at most, in perchlorates, where our DFT code's match a calculation with all the electrons."}, "notes": ["Sites are numbered by element in the order of the structure's list, and are given only where an element's atoms differ by 0.05 e or more.", "A Bader charge is not an oxidation state: in a salt it's usually smaller, and in an alloy it also counts how the atoms share the space.", "Our own script averages the atoms' charges, and gives any maximum of the density on a bond between two like atoms of a non-metal or metalloid to those atoms.", "The remaining notes are on the crystal's structure and ground state.", "In a crystal of molecules, the gap in r²SCAN+rVV10 was typically 35 to 45% narrower than by G₀W₀ in our tests."], "values": {"mean_charges_e": {"C": 0.27, "H": 0.08, "O": -1.22, "N": -1.31}, "charges_of_unlike_sites_e": {"C1": 0.34, "C2": 1.52, "C3": 1.54, "C4": 0.02, "C5": 0.36, "C6": 0.35, "C7": -0.02, "C8": 1.54, "C9": 0.01, "C10": 0.0, "C11": -0.03, "C12": 0.52, "C13": 0.02, "C14": -0.03, "C15": -0.02, "C16": 0.48, "C17": -0.08, "C18": 0.47, "C19": -0.03, "C20": -0.04, "C21": -0.01, "C22": 0.02, "C23": 0.02, "C24": -0.03, "C25": 0.07, "C26": 0.0, "C27": 0.33, "H1": 0.06, "H2": 0.09, "H3": 0.5, "H4": 0.06, "H5": 0.06, "H6": 0.04, "H7": 0.03, "H8": 0.62, "H9": 0.08, "H10": 0.01, "H11": 0.03, "H12": 0.02, "H13": 0.05, "H14": 0.02, "H15": 0.03, "H16": 0.04, "H17": 0.03, "H18": 0.01, "H19": 0.01, "H20": 0.0, "H21": 0.03, "H22": 0.03, "H23": 0.01, "H24": 0.03, "H25": 0.01, "H26": 0.08, "H27": 0.03, "H28": 0.03, "H29": 0.05, "H30": 0.04, "H31": 0.0, "H32": 0.5, "H33": 0.05, "O1": -1.26, "O2": -1.25, "O3": -1.14, "O4": -1.19, "O5": -1.24, "N1": -1.34, "N2": -1.28, "N3": -1.3}, "mean_basin_volumes_Å3": {"C": 8.3, "H": 6.1, "O": 17.3, "N": 13.1}}, "structure": {"cell": {"a": 6.879, "b": 8.108, "c": 10.691, "alpha": 93.68, "beta": 106.44, "gamma": 96.58}, "sites": [["C", "1a", 0, 0, 0], ["C", "1a", -0.0171, 0.5777, 0.4741], ["C", "1a", 0.0123, 0.5588, 0.0054], ["C", "1a", 0.0304, 0.4709, 0.5914], ["C", "1a", 0.0722, 0.3362, 0.3997], ["C", "1a", 0.096, 0.6285, 0.8101], ["C", "1a", 0.096, 0.3207, 0.5325], ["C", "1a", 0.1477, 0.8125, 0.8662], ["C", "1a", 0.1352, 0.2257, 0.3199], ["C", "1a", 0.2, 0.567, 0.7116], ["C", "1a", 0.1938, 0.1919, 0.5884], ["C", "1a", 0.2316, 0.0963, 0.3783], ["C", "1a", 0.2648, 0.0794, 0.5124], ["C", "1a", 0.381, 0.95, 0.5669], ["C", "1a", 0.4259, 0.7363, 0.2675], ["C", "1a", 0.4638, 0.8967, 0.3577], ["C", "1a", 0.4735, 0.8636, 0.4956], ["C", "1a", 0.4908, 0.2936, 0.0743], ["C", "1a", 0.6313, 0.4319, 0.5308], ["C", "1a", 0.6585, 0.0032, 0.3532], ["C", "1a", 0.7365, 0.6245, 0.8261], ["C", "1a", 0.7904, 0.7763, 0.0582], ["C", "1a", 0.7962, 0.9596, 0.0295], ["C", "1a", 0.8293, 0.2823, 0.7083], ["C", "1a", 0.8323, 0.4424, 0.6399], ["C", "1a", 0.8652, 0.6044, 0.7319], ["C", "1a", 0.8863, 0.6987, 0.9609], ["H", "1a", 0.1259, 0.0364, 0.0895], ["H", "1a", 0.1198, 0.2455, 0.2186], ["H", "1a", 0.204, 0.431, 0.9294], ["H", "1a", 0.2235, 0.1778, 0.692], ["H", "1a", 0.2823, 0.6725, 0.6811], ["H", "1a", 0.3097, 0.4844, 0.7546], ["H", "1a", 0.296, 0.652, 0.2758], ["H", "1a", 0.3426, 0.1449, 0.913], ["H", "1a", 0.3932, 0.9287, 0.6678], ["H", "1a", 0.3956, 0.766, 0.166], ["H", "1a", 0.4425, 0.199, 0.1319], ["H", "1a", 0.4664, 0.4149, 0.1134], ["H", "1a", 0.568, 0.7709, 0.5363], ["H", "1a", 0.5024, 0.4139, 0.5714], ["H", "1a", 0.5624, 0.674, 0.2924], ["H", "1a", 0.654, 0.2967, 0.0847], ["H", "1a", 0.6247, 0.7098, 0.7934], ["H", "1a", 0.6213, 0.5443, 0.4803], ["H", "1a", 0.6117, 0.3263, 0.458], ["H", "1a", 0.646, 0.028, 0.2524], ["H", "1a", 0.6362, 0.7139, 0.0461], ["H", "1a", 0.6538, 0.5063, 0.8388], ["H", "1a", 0.6839, 0.1216, 0.4132], ["H", "1a", 0.6688, 0.9735, 0.9442], ["H", "1a", 0.7126, 0.2752, 0.7599], ["H", "1a", 0.7903, 0.9382, 0.39], ["H", "1a", 0.788, 0.0417, 0.1118], ["H", "1a", 0.7906, 0.1736, 0.6359], ["H", "1a", 0.849, 0.7052, 0.6679], ["H", "1a", 0.8838, 0.7672, 0.1584], ["H", "1a", 0.9759, 0.2715, 0.7783], ["H", "1a", 0.9739, 0.5229, 0.2755], ["H", "1a", 0.9998, 0.0958, 0.933], ["O", "1a", 0.0024, 0.4777, 0.0976], ["O", "1a", 0.2752, 0.9194, 0.8454], ["O", "1a", 0.2895, -0.0152, 0.3003], ["O", "1a", 0.3718, 0.2651, 0.9396], ["O", "1a", 0.9379, 0.7188, 0.4751], ["N", "1a", -0.0061, 0.4835, 0.3662], ["N", "1a", 0.0242, 0.8404, 0.9393], ["N", "1a", 0.1258, 0.5318, 0.9244]], "relaxed_in": "r²SCAN+rVV10", "starting_structure": "a measured one from the Crystallography Open Database"}, "ground_state": {"method": "r²SCAN+rVV10", "program": "our DFT code", "energy_above_hull_meV_per_atom": 150, "magnetic_order": "none"}, "notes_on_the_results": {"notes": ["The basins leave out 2% of the cell, where the density is under 0.001 electrons per bohr³."]}, "run_times": {"this_property": ["Our DFT code, r²SCAN+rVV10 single point with Bader charges (68 atoms, 72 k-points): 47 s on 16 vCPUs (AMD EPYC)."]}}